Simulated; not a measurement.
{"formula": "KSmIn2I6", "space_group": "R3", "property": "relaxed structure and formation energy", "method": {"name": "r²SCAN+rVV10", "program": "our DFT code"}, "notes": ["A learned potential took the relaxation's first steps, and DFT finished it. No distortion of lower symmetry was looked for, except any that an order of spins or orbitals brings, so the crystal may be unstable against one.", "The values with spin–orbit coupling rest on a further run, with no atom moved. All the others leave it out. In our tests on six compounds, our DFT code and VASP differed by 0.01 eV per atom on average in the coupling's effect on the formation energy.", "The hull is built from a list of measured and predicted phases of these elements, in the same method. Most of those were relaxed by a learned potential and then loosely by DFT, which in a few left the potential's cell as it was.", "A label such as In1 counts that element's sites, in the structure's order.", "The formation energy is relative to bcc K, rhombohedral Sm, fcc In and solid I₂.", "Our list of phases has no other structure of this formula, so none was compared.", "Sm is calculated as trivalent, with its 4f electrons held in the core, so their moment and levels are left out. Its PAW file is pslibrary's, regenerated with an added f projector that was set by agreement with VASP.", "Holding 4f in the core leaves false steps in formation energy from one lanthanide to the next. The energy above the hull mostly cancels these steps. A frozen 4f shell overstates the lanthanides' contraction. In our r²SCAN tests against measured cells, insulators' volumes were typically 2% too large with Pr or Nd and 1 to 2% too small with Dy to Tm, against 0.5% too large with Y, La or Lu. Sm's empty 4f level may really lie below the conduction band, and narrow the gap.", "The gap in r²SCAN+rVV10 is usually too narrow, unless a real 4f level lies inside it.", "Its values with spin–orbit coupling are our DFT code's without it, plus the changes that VASP finds in r²SCAN, since our DFT code can't add it with our PAW files that hold 4f electrons in the core."], "caution": "Some of these results are doubtful; see the notes after them.", "values": {"formation_energy_eV_per_atom": -1.15, "energy_above_hull_meV_per_atom": 63, "band_gap_eV": 2.63, "gap_is_direct": false, "least_direct_gap_eV": 2.7, "density_g_per_cm3": 4.35, "volume_Å3_per_atom": 45.11, "magnetic_order_without_4f_moments": "none", "formation_energy_with_spin_orbit_eV_per_atom": -1.13, "band_gap_with_spin_orbit_eV": 2.56, "least_direct_gap_with_spin_orbit_eV": 2.62, "dimensions_of_bonding": 3, "is_polar": true, "nearest_neighbours_Å": {"Sm–I": 3.06, "K–I": 3.39, "In–I": 3.42}, "neighbours": {"K": "6 I (3 at 3.39 and 3 at 3.50 Å) [KI₆ octahedron, angles 81 to 107°]", "Sm": "6 I (3 at 3.06 and 3 at 3.10 Å) [SmI₆ octahedron, angles 85 to 96°]", "In1": "6 I (3 at 3.43 and 3 at 3.50 Å)", "In2": "6 I (3 at 3.42 and 3 at 3.48 Å) [InI₆ octahedron, angles 75 to 103°]", "I1": "1 Sm at 3.06 Å, 2 In at 3.48 and 3.50 Å and 1 K at 3.50 Å", "I2": "1 Sm at 3.10 Å, 1 K at 3.39 Å and 2 In at 3.42 and 3.43 Å"}, "lowest_mixture_of_other_formulas": [{"formula": "InI", "space_group": "Cmcm", "share_of_atoms": 0.4, "formation_energy_eV_per_atom": -0.522, "structure_is_from": "the Materials Project"}, {"formula": "K2SmI5", "space_group": "Pnma", "share_of_atoms": 0.4, "formation_energy_eV_per_atom": -1.692, "structure_is_by_analogy": true}, {"formula": "SmI3", "space_group": "Cmcm", "share_of_atoms": 0.2, "formation_energy_eV_per_atom": -1.639, "structure_is_by_analogy": true}], "energy_above_that_mixture_meV_per_atom": 63}, "structure": {"cell": {"a": 8.614, "c": 21.062}, "sites": [["K", "3a", 0, 0, 0], ["Sm", "3a", 0, 0, 0.4858], ["In", "3a", 0, 0, 0.2788], ["In", "3a", 0, 0, 0.7961], ["I", "9b", 0.0121, 0.3944, 0.2306], ["I", "9b", 0.0503, 0.6627, 0.0605]], "relaxed_in": "r²SCAN+rVV10", "before_relaxation": {"source": "a calculated one from the Alexandria database", "space_group": "R3", "cell": {"a": 8.631, "c": 22.646}, "sites": [["K", "3a", 0, 0, 0], ["Sm", "3a", 0, 0, 0.4922], ["In", "3a", 0, 0, 0.2981], ["In", "3a", 0, 0, 0.8057], ["I", "9b", 0.0156, 0.3836, 0.2321], ["I", "9b", 0.0508, 0.6685, 0.0727]]}}, "notes_on_the_results": {"notes": ["The crystal's relaxation moved far from the starting structure.", "Through its 6 I, Sm shares a face with 1 In, edges with 3 In, and corners with 3 In. Through its 6 I, In1 shares a face with 1 Sm, and corners with 3 Sm and 6 In (In–I–In 115 to 134°). Through its 6 I, In2 shares edges with 3 Sm, and corners with 6 In (In–I–In 115 to 134°). That count leaves out K.", "No moments survive from a start with parallel spins.", "The band gap is indirect, from Γ to the zone-boundary point k = (0.5, 0, 0.5). The least direct gap lies at Γ. Here k is in the reciprocal axes of the conventional cell.", "In VASP's r²SCAN, the gap with spin–orbit coupling is 2.59 eV, against 2.66 eV without it."], "on_the_method": {"known_error": "On compounds with a large volume per atom in our tests, it missed measured formation enthalpies by 0.06 eV per atom and volumes by 1.7% on average. Its competing phases and elements may have used any of our builds. Put on one zero, their energies agreed within 0.13 meV per atom in nine of ten, but about one magnetic run in fifty ended in another state."}}, "run_times": {"relaxation_and_ground_state": ["The learned potential PET-OMat, first guess at the structure, which DFT may not use (10 atoms): 12 s on 4 vCPUs (Intel Xeon).", "Our DFT code, r²SCAN+rVV10 single point (10 atoms, 25 k-points, spin-polarised): 20 s on 4 vCPUs (Intel Xeon).", "Our DFT code, r²SCAN+rVV10 relaxation, 3 runs (10 atoms): from 10 s (3×3×3 k-mesh, 2 steps) to 20 s (25 k-points, 8 steps) on 16 vCPUs (Intel Xeon), summing to 47 s.", "Our DFT code, r²SCAN+rVV10 single point with band energies (10 atoms, 3×3×3 k-mesh, bands at 44 k-points): 20 s on 16 vCPUs (Intel Xeon).", "Our DFT code, r²SCAN+rVV10 single point with band energies (10 atoms, 3×3×3 k-mesh, bands at 25 k-points): 62 s on 4 vCPUs (Intel Xeon)."]}}